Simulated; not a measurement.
{"formula": "Ca2AgAu3Ge4", "space_group": "P-4m2", "property": "electric field gradients and quadrupole couplings", "method": {"name": "r²SCAN", "program": "dft", "known_error": "These runs use's own PAW data, which differ from the ground state's."}, "notes": ["The gradients are for atoms at rest. Vzz is the tensor's principal value of largest size. A coupling is the size of eQVzz/h, for the isotope's tabulated quadrupole moment Q (Stone, IAEA, INDC(NDS)-0833, 2021). A site's number counts its element's sites in the structure's order.", "Spin–orbit coupling is left out, which can move the gradients at and beside Au. In our tests it moved some heavy elements' by next to nothing, and Bi's in Bi₂Se₃ by over half."], "caution": "Some of these results are doubtful; see the notes after them.", "values": {"sites": {"Ca": {"Vzz_1e21_V_per_m2": 1.12, "asymmetry": 0.02, "isotope": "43Ca", "quadrupole_coupling_size_MHz": 1.11, "highest_NQR_line_MHz": 0.237}, "Ag": {"Vzz_1e21_V_per_m2": -1.27, "asymmetry": 0.0}, "Au1": {"Vzz_1e21_V_per_m2": -4.89, "asymmetry": 0.0, "Vzz_axis": "along c", "isotope": "197Au", "quadrupole_coupling_size_MHz": 64.7, "highest_NQR_line_MHz": 32.3}, "Au2": {"Vzz_1e21_V_per_m2": -9.61, "asymmetry": 0.09, "Vzz_axis": "along c (towards a neighbouring Ge)", "isotope": "197Au", "quadrupole_coupling_size_MHz": 127, "highest_NQR_line_MHz": 63.7}, "Ge1": {"Vzz_1e21_V_per_m2": -5.8, "asymmetry": 0.0, "isotope": "73Ge", "quadrupole_coupling_size_MHz": 27.5, "highest_NQR_line_MHz": 4.58}, "Ge2": {"Vzz_1e21_V_per_m2": -5.85, "asymmetry": 0.0, "isotope": "73Ge", "quadrupole_coupling_size_MHz": 27.7, "highest_NQR_line_MHz": 4.62}, "Ge3": {"Vzz_1e21_V_per_m2": -1.6, "asymmetry": 0.35, "isotope": "73Ge", "quadrupole_coupling_size_MHz": 7.6, "highest_NQR_line_MHz": 1.25}}}, "structure": {"cell": {"a": 4.338, "c": 10.92}, "sites": [["Ca", "2g", 0, 0.5, 0.2418], ["Ag", "1a", 0, 0, 0], ["Au", "1b", 0.5, 0.5, 0], ["Au", "2g", 0, 0.5, 0.6364], ["Ge", "1c", 0.5, 0.5, 0.5], ["Ge", "1d", 0, 0, 0.5], ["Ge", "2g", 0, 0.5, 0.8635]], "relaxed_in": "r²SCAN", "starting_structure": "a calculated one from the Alexandria database"}, "ground_state": {"method": "r²SCAN", "program": "dft", "energy_above_hull_meV_per_atom": 75, "magnetic_order": "none"}, "notes_on_the_results": {"notes": ["By Löwdin's projections in the DFT code, Au1's d orbitals hold 9.61 electrons, and dxy + dx²−y² − (dxz + dyz)/2 − dz² is +0.02, with z along the axis of Vzz; Au2's d orbitals hold 9.55 electrons, and dxy + dx²−y² − (dxz + dyz)/2 − dz² is +0.02, with z along the axis of Vzz. These counts move charge from anions to cations, so they compare only between sites with like neighbours, and to about 0.03 electron. A positive imbalance makes Vzz more positive, but uneven p orbitals, which aren't counted, often outweigh it.", "The gradient at Au1 and Au2 is less sure than the known error says. Those of linear gold(I) were 11 to 38% too small, and those of square-planar gold(III) up to 1.9 mm/s off, most of all where the measured one is near zero.", "At Ca, Ag, Ge1, Ge2 and Ge3, a coarser mesh of k-points may change the gradient by up to a quarter, or by 0.04 × 10²¹ V/m² where it is small."]}, "run_times": {"this_property": ["r²SCAN single point with electric field gradients (10 atoms, 1,960 k-points): 2.6 min on 4 vCPUs (Intel Xeon).", "r²SCAN single point with electric field gradients on a coarser k-mesh as a check (10 atoms, 968 k-points): 91 s on 4 vCPUs (Intel Xeon).", "r²SCAN single point (10 atoms, 432 k-points): 40 s on 4 vCPUs (AMD EPYC).", "Together these used 19 vCPU-minutes."]}}